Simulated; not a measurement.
{"formula": "BaPt3Si", "space_group": "P4mm", "property": "electric field gradients and quadrupole couplings", "method": {"name": "r²SCAN", "program": "dft", "known_error": "These runs use's own PAW data, which differ from the ground state's."}, "notes": ["The gradients are for atoms at rest. Vzz is the tensor's principal value of largest size. A coupling is the size of eQVzz/h, for the isotope's tabulated quadrupole moment Q (Stone, IAEA, INDC(NDS)-0833, 2021). A site's number counts its element's sites in the structure's order.", "Spin–orbit coupling is left out, which can move the gradients at and beside Pt. In our tests it moved some heavy elements' by next to nothing, and Bi's in Bi₂Se₃ by over half."], "caution": "Some of these results are doubtful; see the notes after them.", "values": {"sites": {"Ba": {"Vzz_1e21_V_per_m2": -4.07, "asymmetry": 0.0, "isotope": "137Ba", "quadrupole_coupling_size_MHz": 23.2, "highest_NQR_line_MHz": 11.6}, "Pt1": {"Vzz_1e21_V_per_m2": -30.5, "asymmetry": 0.0, "Vzz_axis": "along c (towards a neighbouring Si)"}, "Pt2": {"Vzz_1e21_V_per_m2": 12.9, "asymmetry": 0.92, "Vzz_axis": "along c"}, "Si": {"Vzz_1e21_V_per_m2": -2.13, "asymmetry": 0.0}}}, "structure": {"cell": {"a": 4.25, "c": 5.462}, "sites": [["Ba", "1a", 0, 0, 0], ["Pt", "1b", 0.5, 0.5, 0.1309], ["Pt", "2c", 0.5, 0, 0.493], ["Si", "1b", 0.5, 0.5, 0.7005]], "relaxed_in": "r²SCAN", "starting_structure": "a calculated one, made by putting other elements into a structure from the Materials Project or the Crystallography Open Database and relaxing it with the learned potential PET-OMat"}, "ground_state": {"method": "r²SCAN", "program": "dft", "energy_above_hull_meV_per_atom": 21, "magnetic_order": "none"}, "notes_on_the_results": {"notes": ["By Löwdin's projections in the DFT code, Pt1's d orbitals hold 9.11 electrons, and dxy + dx²−y² − (dxz + dyz)/2 − dz² is +0.17, with z along the axis of Vzz; Pt2's d orbitals hold 9.05 electrons, and dxy + dx²−y² − (dxz + dyz)/2 − dz² is −0.10, with z along the axis of Vzz. These counts move charge from anions to cations, so they compare only between sites with like neighbours, and to about 0.03 electron. A positive imbalance makes Vzz more positive, but uneven p orbitals, which aren't counted, often outweigh it.", "The gradient at Pt1 and Pt2 is what is left of large parts that cancel.", "At Ba and Si, a coarser mesh of k-points may change the gradient by up to a quarter, or by 0.04 × 10²¹ V/m² where it is small.", "We haven't compared a gradient at Pt1 and Pt2 with measurement, so the known error doesn't cover it.", "Where the asymmetry is near 1, Vzz's sign and axis say little."]}, "run_times": {"this_property": ["r²SCAN single point with electric field gradients (5 atoms, 3,920 k-points): 1.7 min on 4 vCPUs (Intel Xeon).", "r²SCAN single point with electric field gradients on a coarser k-mesh as a check (5 atoms, 1,936 k-points): 47 s on 4 vCPUs (Intel Xeon).", "r²SCAN single point (5 atoms, 864 k-points): 18 s on 4 vCPUs (AMD EPYC).", "Together these used 11 vCPU-minutes."]}}